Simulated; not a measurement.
{"formula": "Ba6Sr3Pt", "space_group": "Cmcm", "property": "electric field gradients and quadrupole couplings", "method": {"name": "r²SCAN", "program": "our DFT code", "known_error": "In our tests on 74 crystals, none a known magnet or with a U, 83 quadrupole couplings lay typically 10% from the measured ones, but small ones can be far off, and in four salts with nearly degenerate d orbitals Fe's Mössbauer splittings were mostly 1.6 to 3 times too large."}, "notes": ["The gradients are for atoms at rest. Vzz is the tensor's principal value of largest size. A coupling is the size of eQVzz/h, for the isotope's tabulated quadrupole moment Q (Stone, IAEA, INDC(NDS)-0833, 2021). A site's number counts its element's sites in the structure's order. The gradients are calculated with harder PAW data than usual, which can change the gradients at elements other than Pt by about a tenth.", "Spin–orbit coupling is left out, which can move the gradients at and beside Pt. In our tests it moved some heavy elements' by next to nothing, and Bi's in Bi₂Se₃ by over half.", "The gradient at Pt is what is left of large parts that cancel. In our repeats of gradients over 0.3 × 10²¹ V/m² that passed our other checks, our DFT code's and VASP's sizes differed by over a quarter at 3 of 36 sites of Pd and 12 of 55 of Pt.", "The remaining notes are on the crystal's structure and ground state.", "r²SCAN can give a metal moments that are too large, or that the real one lacks, and can choose the wrong order."], "caution": "Some of these results are doubtful; see the notes after them.", "structure": {"cell": {"a": 19.265, "b": 18.866, "c": 6.389}, "sites": [["Ba", "4c", 0, 0.0866, 0.25], ["Ba", "4c", 0, 0.751, 0.25], ["Ba", "8g", 0.1604, 0.2512, 0.25], ["Ba", "8g", 0.169, 0.579, 0.25], ["Sr", "4c", 0, 0.4124, 0.25], ["Sr", "8g", 0.1696, 0.9206, 0.25], ["Pt", "4c", 0, 0.2517, 0.25]], "relaxed_in": "r²SCAN", "starting_structure": "a calculated one from the Alexandria database"}, "values": {"sites": {"Ba1": {"Vzz_1e21_V_per_m2": -3.52, "asymmetry": 0.31, "isotope": "137Ba", "quadrupole_coupling_size_MHz": 20.1, "highest_NQR_line_MHz": 10.2}, "Ba2": {"Vzz_1e21_V_per_m2": -9.55, "asymmetry": 0.14, "isotope": "137Ba", "quadrupole_coupling_size_MHz": 54.5, "highest_NQR_line_MHz": 27.3}, "Ba3": {"Vzz_1e21_V_per_m2": -4.52, "asymmetry": 0.43, "isotope": "137Ba", "quadrupole_coupling_size_MHz": 25.8, "highest_NQR_line_MHz": 13.3}, "Ba4": {"Vzz_1e21_V_per_m2": 2.04, "asymmetry": 0.79, "isotope": "137Ba", "quadrupole_coupling_size_MHz": 11.6, "highest_NQR_line_MHz": 6.38}, "Sr1": {"Vzz_1e21_V_per_m2": -3.84, "asymmetry": 0.12, "isotope": "87Sr", "quadrupole_coupling_size_MHz": 28.3, "highest_NQR_line_MHz": 4.72}, "Sr2": {"Vzz_1e21_V_per_m2": -0.44, "asymmetry": 0.56, "isotope": "87Sr", "quadrupole_coupling_size_MHz": 3.28, "highest_NQR_line_MHz": 0.533}}}, "ground_state": {"method": "r²SCAN", "program": "our DFT code", "energy_above_hull_meV_per_atom": 16, "magnetic_order": "ferrimagnetic", "kind_of_order_is_decided_in_this_method": false}, "notes_on_the_results": {"notes": ["The run for the nuclei lost most of the crystal's weak moments, so its values aren't those of the magnetic state.", "By Löwdin's projections, Pt's d orbitals hold 9.16 electrons, and dxy + dx²−y² − (dxz + dyz)/2 − dz² is +0.02, with z along the axis of Vzz. These counts move charge from anions to cations, so they compare only between sites with like neighbours, and to about 0.03 electron. A positive imbalance makes Vzz more positive, but uneven p orbitals, which aren't counted, often outweigh it.", "At Ba1, Ba2, Ba3, Ba4, Sr1 and Sr2, a coarser mesh of k-points may change the gradient by up to a quarter, or by 0.04 × 10²¹ V/m² where it is small.", "The remaining notes are on the crystal's structure and ground state.", "The magnetic order is undecided, since a rougher run with opposed spins, which are slight within the atomic spheres, ended near or below parallel spins and wasn't followed up.", "In its magnetic order, a distortion shifts atoms by up to 0.03 Å, which is averaged out in the structure that is given."]}, "run_times": {"this_property": ["Our DFT code, r²SCAN single point with electric field gradients, 2 runs (40 atoms, spin-polarised, 800 eV cutoff): 44 min (48 k-points) and 53 min (30 k-points) on 32 vCPUs.", "Our DFT code, r²SCAN single point (40 atoms, 48 k-points, spin-polarised): 3.8 h on 32 vCPUs (Intel Xeon).", "Together these used 175 vCPU-hours."]}}